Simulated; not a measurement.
{"formula": "Ni2(O3)(SO4)", "space_group": "Pmn2_1", "property": "magnetic ground state among collinear orders", "method": {"name": "r²SCAN+U (U = 2.4 eV on Ni)", "program": "dft", "known_error": "On oxides and halides with a U in our tests, it told rightly whether a magnet has a net moment or is an antiferromagnet in 158 of 184, missed measured ordered moments by 0.3 μB on average, and gave an order to 10 of 11 that really have none. Its competing phases and elements may have used one too. Put on one zero, their energies agreed within 0.13 meV per atom in nine of ten, but about one magnetic run in fifty ended in another state."}, "notes": ["The moments are spins alone, and a site's is that within a sphere whose radius is about 0.4 of its atom's shortest bond.", "A label such as O4 counts that element's sites, in the structure's order.", "In our tests on oxides of divalent Mn or Ni, the gap in r²SCAN with a U was mostly too narrow, by up to 1.8 eV."], "caution": "Some of these results are doubtful; see the notes after them.", "values": {"magnetic_order": "antiferromagnetic", "kind_of_order_is_decided_in_this_method": true, "net_moment_μB_per_formula_unit": 0.0, "site_moments_μB": {"Ni": [1.68, -1.68], "O4": [0.03, -0.03], "O5": [0.03, -0.03]}, "list_of_orders": [{"order": "the ground state's order (spins opposed in 2/3 of the Ni–Ni pairs at 3.11 Å, all at 4.12 Å and all at 6.27 Å)", "energy_meV_per_magnetic_atom": -9.8}, {"order": "spins opposed in 2/3 of the Ni–Ni pairs at 3.11 Å, all at 4.12 Å and none at 6.27 Å", "energy_meV_per_magnetic_atom": -9.8}, {"order": "spins opposed in 1/3 of the Ni–Ni pairs at 3.11 Å, none at 4.12 Å and none at 6.27 Å", "energy_meV_per_magnetic_atom": -7.9}, {"order": "spins opposed in 1/3 of the Ni–Ni pairs at 3.11 Å, all at 4.12 Å and all at 6.27 Å", "energy_meV_per_magnetic_atom": -7.8}, {"order": "parallel spins", "energy_meV_per_magnetic_atom": 0}]}, "structure": {"cell": {"a": 8.008, "b": 6.266, "c": 4.122}, "sites": [["Ni", "4b", 0.1944, 0.1721, 0], ["S", "2a", 0, 0.5928, 0.1722], ["O", "2a", 0, 0.0022, 0.4001], ["O", "2a", 0, 0.3707, 1.0143], ["O", "2a", 0, 0.7576, 0.9254], ["O", "4b", 0.1526, 0.596, 0.3716], ["O", "4b", 0.1546, 0.1009, 0.5102]], "relaxed_in": "r²SCAN+U (U = 2.4 eV on Ni)", "starting_structure": "a calculated one from the Open Quantum Materials Database"}, "ground_state": {"method": "r²SCAN+U", "program": "dft", "energy_above_hull_meV_per_atom": 243}, "notes_on_the_results": {"notes": ["By their coarse meshes of k-points, the list's energies can be several meV off.", "Spins are opposed in 2/3 of the Ni–Ni pairs at 3.11 Å and in all at 4.12 Å. The pairs that O bridges at over 140° are Ni–O–Ni at 4.12 Å (150°), all opposed.", "This is the lowest state found from 14 collinear starts. The list's distances and energies, per Ni, are from rougher runs with fewer k-points, on the structure relaxed from parallel spins. With the full k-points, and relaxed only where that promised a gain, this state lies 9.8 meV per Ni below parallel spins. Relaxing this order promised next to no gain, so its structure is the one to which the parallel start relaxed. The list leaves out further states, from −7.8 up."]}}